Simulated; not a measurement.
{"material": "amorphous Lu₀.₈Hf₀.₂O₁.₆ on monolayer WS₂", "family": "amorphous insulators on monolayer channels", "design": {"channel": "WS2", "host": "Lu", "guest": "Hf", "share": 0.2, "nitrogen": 0}, "what": "one periodic stack of amorphous Lu₀.₈Hf₀.₂O₁.₆ and monolayer WS₂, with two interfaces", "formula": "Hf8Lu32W12H8O68S24", "method": "A stack is periodic, with one perfect trigonal prismatic sheet of 12 formula units between the two faces of a film of the insulator. The film was melted and quenched alone by the learned potential PET-MAD, with every mass set to 25 u, and four hydrogens on each face, which extra anions balance (two H₂O in an oxide). Restraints kept it within 21 Å, the anions apart, and each hydrogen on an anion near its face. That potential, with D3's dispersion, laid the sheet on the film and set the stack's height. Then r²SCAN+rVV10 relaxed its atoms for up to about eight steps at Γ, and r²SCAN at one other k-point lined up the sheet and the film's middle by the potentials at their atoms. The insulator's edges are medians over 6 cells of the glass alone, which PET-MAD quenched and r²SCAN relaxed. They are from PBE0 with 1/ε∞ of exact exchange, in one snapshot of PET-MAD's zero-point and 300 K vibrations. The sheet is cut from the 2H crystal, as r²SCAN+rVV10 relaxes that. Its edges are the free sheet's in HSE06, each moved as spin–orbit coupling moves r²SCAN's. The code is our DFT code, but for the crystal, the spin–orbit shifts and the glass's ε∞, which are VASP's.", "check_against_measurements": {"summary": "This method failed its check, against 20 barriers for holes by photoemission on MoS₂ and WS₂ of one or more layers. A change of insulator was 1.31 eV off (root mean square), where 0.5 was allowed and predicting no change gives 1.28. The values were 1.0 eV off, and the worst, one each of TiO₂ and ZnO, 2.5 eV. Three changes of channel on silica were 0.95 eV off, against 0.57. Six conduction edges by internal photoemission were from 0.4 eV too low to 1.4 eV too high. These figures are from before hydrogen was tethered to the anions in the melt. The channel's gap, which the barrier for electrons subtracts, is unchecked, as are the density, the permittivity and the bonds.", "properties": {}}, "caveats": ["The barriers rest on the dipoles of the film's faces, which the potential and the assumed amount of hydrogen set, and the standard errors leave that out. The potential feels no long-range field, and nothing keeps a film unpolarised. So a stack's barriers are for the film's middle, between faces whose own can differ by 2 eV. An insulator that is grown on a sheet may meet it quite differently, and its screening of the sheet's gap isn't included.", "A stack has a gap if r²SCAN gives it over 0.3 eV at its one k-point. The others are averaged in, and the mean is unsound if they are the majority.", "By our own rule, a cell is partly crystallised if its cations' strongest Bragg peak is over half a perfect crystal's. Glassy ones have 0.15 to 0.4 of it, and some lie between.", "The hybrid's gaps of these glasses can miss those of real films by about 2 eV either way. Silica's is 9.9 eV against a measured 8.9 (Afanas'ev and Stesmans, 2000).", "The quick quench leaves defects in some films, such as molecules of water, or silicon with under four anions."], "this_stack": {"electron_barrier_ev": 2.967, "hole_barrier_ev": 0.757, "r2scan_gap_at_one_k_point_ev": 1.765}, "mean_of_all_stacks": {"electron_barrier_ev": 2.719, "hole_barrier_ev": 1.005, "percent_with_a_gap": 100.0}, "partly_crystallised": false, "strongest_bragg_peak_of_the_cations": 0.242, "closest_pair_across_without_hydrogen": {"atoms": "S–O", "angstrom": 2.7}, "hydrogens_on_no_anion": 0, "oxygens_with_two_or_more_hydrogens": 0, "quench_ps": 14.7, "structure_from_learned_potential": {"lattice_angstrom": [[10.97, 0.0, 0.0], [-5.485, 9.5, 0.0], [0.0, 0.0, 22.96]], "sites_fractional": [["W", 0.1793, 0.6422, 0.0749], ["S", 0.8466, 0.3097, 0.0068], ["S", 0.8462, 0.3096, 0.1435], ["W", 0.3459, 0.9747, 0.074], ["S", 0.0128, 0.6396, 0.0065], ["S", 0.0117, 0.6436, 0.142], ["W", 0.1789, 0.1432, 0.0732], ["S", 0.8436, 0.809, 0.0054], ["S", 0.8457, 0.8084, 0.1414], ["W", 0.3459, 0.4764, 0.0743], ["S", 0.0116, 0.1438, 0.0068], ["S", 0.0136, 0.1421, 0.1425], ["W", 0.5112, 0.8084, 0.0752], ["S", 0.1792, 0.476, 0.0066], ["S", 0.1799, 0.4765, 0.1431], ["W", 0.5119, 0.3088, 0.0741], ["S", 0.1794, 0.9753, 0.0053], ["S", 0.1739, 0.9714, 0.1387], ["W", 0.6784, 0.6425, 0.0739], ["S", 0.3461, 0.3096, 0.0057], ["S", 0.3451, 0.3096, 0.1415], ["W", 0.846, 0.9762, 0.0746], ["S", 0.5121, 0.6434, 0.0062], ["S", 0.5131, 0.6425, 0.1427], ["W", 0.6804, 0.1442, 0.0751], ["S", 0.3459, 0.8087, 0.0064], ["S", 0.3446, 0.8096, 0.1429], ["W", 0.8464, 0.4751, 0.0754], ["S", 0.5127, 0.1419, 0.0065], ["S", 0.5137, 0.1435, 0.1417], ["W", 0.0095, 0.8062, 0.0724], ["S", 0.6807, 0.4748, 0.007], ["S", 0.6783, 0.4762, 0.1425], ["W", 0.013, 0.3101, 0.0751], ["S", 0.678, 0.977, 0.0084], ["S", 0.6794, 0.9761, 0.1431], ["O", 0.0221, 0.0019, 0.8853], ["O", 0.6594, 0.3103, 0.4341], ["O", 0.7423, 0.9188, 0.6955], ["Lu", 0.9872, 0.6088, 0.3708], ["O", 0.4434, 0.9471, 0.2719], ["Hf", 0.0309, 0.6761, 0.7952], ["O", 0.4474, 0.3969, 0.5052], ["O", 0.524, 0.9147, 0.6195], ["Lu", 0.5299, 0.7509, 0.679], ["O", 0.5675, 0.6782, 0.5931], ["Lu", 0.4267, 0.7529, 0.5522], ["Lu", 0.6101, 0.5023, 0.6209], ["O", 0.1932, 0.4925, 0.4137], ["O", 0.5998, 0.0685, 0.8136], ["O", 0.8256, 0.493, 0.7994], ["Lu", 0.9872, 0.2694, 0.5547], ["O", 0.074, 0.5228, 0.7581], ["Lu", 0.9124, 0.8831, 0.3472], ["O", 0.8184, 0.6344, 0.3374], ["O", 0.9296, 0.3907, 0.3614], ["O", 0.141, 0.1793, 0.71], ["O", 0.1668, 0.3338, 0.2828], ["O", 0.5969, 0.264, 0.587], ["O", 0.0771, 0.6957, 0.2812], ["Lu", 0.8241, 0.7292, 0.7127], ["O", 0.9165, 0.4206, 0.5693], ["O", 0.7883, 0.2524, 0.6963], ["Lu", 0.7534, 0.402, 0.5153], ["O", 0.6002, 0.9395, 0.3976], ["Hf", 0.248, 0.389, 0.6786], ["O", 0.9338, 0.5788, 0.4651], ["O", 0.8988, 0.9589, 0.5177], ["Hf", 0.7767, 0.9784, 0.4543], ["O", 0.3027, 0.7779, 0.4884], ["Hf", 0.2822, 0.6095, 0.7747], ["O", 0.6256, 0.8713, 0.5138], ["O", 0.7005, 0.1478, 0.304], ["Lu", 0.6038, 0.6244, 0.4827], ["O", 0.3326, 0.1174, 0.2403], ["O", 0.7388, 0.5849, 0.5376], ["O", 0.717, 0.7987, 0.2976], ["O", 0.6862, 0.2756, 0.8771], ["O", 0.0288, 0.7214, 0.7103], ["O", 0.1343, 0.6719, 0.614], ["Lu", 0.2399, 0.9157, 0.4513], ["O", 0.385, 0.347, 0.6374], ["O", 0.5218, 0.3337, 0.7628], ["Lu", 0.2742, 0.2176, 0.3077], ["O", 0.3038, 0.4315, 0.7633], ["Lu", 0.3567, 0.1789, 0.7047], ["O", 0.2678, 0.0442, 0.7766], ["Lu", 0.9169, 0.1461, 0.6962], ["O", 0.7035, 0.7416, 0.7935], ["Hf", 0.6225, 0.5859, 0.3247], ["O", 0.396, 0.5962, 0.8462], ["O", 0.1074, 0.0066, 0.3053], ["O", 0.2335, 0.7855, 0.3755], ["Lu", 0.6758, 0.2754, 0.7695], ["Lu", 0.4586, 0.284, 0.4202], ["Lu", 0.3655, 0.7104, 0.4065], ["O", 0.6559, 0.5535, 0.8774], ["O", 0.1831, 0.4791, 0.5362], ["O", 0.6978, 0.8794, 0.8853], ["Lu", 0.3983, 0.9542, 0.7797], ["Lu", 0.0635, 0.3055, 0.3648], ["Lu", 0.5367, 0.177, 0.276], ["Lu", 0.0843, 0.0576, 0.7958], ["O", 0.7877, 0.5308, 0.6661], ["O", 0.4496, 0.6635, 0.3241], ["Hf", 0.2712, 0.4089, 0.4766], ["Lu", 0.8337, 0.7879, 0.8699], ["Lu", 0.1052, 0.8476, 0.6259], ["O", 0.3642, 0.1174, 0.4817], ["Lu", 0.9195, 0.7758, 0.4888], ["Lu", 0.7648, 0.8997, 0.5914], ["O", 0.235, 0.7553, 0.8153], ["O", 0.5518, 0.5166, 0.4026], ["O", 0.1091, 0.8381, 0.5307], ["O", 0.8103, 0.1125, 0.6068], ["O", 0.3091, 0.5977, 0.6839], ["O", 0.8995, 0.0772, 0.378], ["O", 0.5882, 0.5964, 0.7018], ["O", 0.3941, 0.1222, 0.3511], ["Lu", 0.9732, 0.5052, 0.6658], ["O", 0.7653, 0.7913, 0.4281], ["Lu", 0.2422, 0.9076, 0.3001], ["O", 0.2763, 0.0508, 0.6282], ["Hf", 0.6317, 0.129, 0.6344], ["O", 0.5088, 0.1024, 0.7054], ["O", 0.1636, 0.2353, 0.5294], ["Lu", 0.5302, 0.5218, 0.7947], ["O", 0.0593, 0.3401, 0.6485], ["Hf", 0.7806, 0.4818, 0.8849], ["Lu", 0.0957, 0.6118, 0.5272], ["Lu", 0.7501, 0.2094, 0.392], ["O", 0.4177, 0.6209, 0.4787], ["O", 0.2502, 0.2828, 0.3986], ["O", 0.4656, 0.8025, 0.7586], ["O", 0.9688, 0.8337, 0.792], ["O", 0.0385, 0.8444, 0.4112], ["O", 0.9537, 0.6693, 0.8819], ["Lu", 0.6912, 0.9348, 0.795], ["Lu", 0.6112, 0.922, 0.3056], ["O", 0.9065, 0.8414, 0.6324], ["O", 0.9056, 0.0913, 0.785], ["Lu", 0.328, 0.1968, 0.5581], ["O", 0.519, 0.3847, 0.2941], ["O", 0.845, 0.1896, 0.4754], ["H", 0.3689, 0.6052, 0.3001], ["H", 0.1364, 0.348, 0.2454], ["H", 0.0147, 0.6635, 0.2483], ["H", 0.2762, 0.0885, 0.2056], ["H", 0.0203, 0.0637, 0.9145], ["H", 0.6483, 0.1748, 0.8669], ["H", 0.7023, 0.9388, 0.917], ["H", 0.4474, 0.6732, 0.8728]]}, "structure_after_r2scan": {"lattice_angstrom": [[10.97, 0.0, 0.0], [-5.485, 9.5, 0.0], [0.0, 0.0, 22.96]], "sites_fractional": [["W", 0.1982, 0.6363, 0.0741], ["S", 0.8642, 0.3009, 0.0072], ["S", 0.8659, 0.3047, 0.1447], ["W", 0.3641, 0.9682, 0.0745], ["S", 0.0318, 0.6333, 0.0053], ["S", 0.0313, 0.6366, 0.1419], ["W", 0.1981, 0.1361, 0.0736], ["S", 0.8622, 0.8038, 0.0052], ["S", 0.8645, 0.8007, 0.1423], ["W", 0.3651, 0.4704, 0.0727], ["S", 0.0298, 0.1372, 0.0075], ["S", 0.033, 0.136, 0.1436], ["W", 0.5303, 0.8023, 0.0754], ["S", 0.1958, 0.4684, 0.0057], ["S", 0.2002, 0.471, 0.1426], ["W", 0.5298, 0.3024, 0.0739], ["S", 0.1985, 0.9689, 0.0048], ["S", 0.1926, 0.9635, 0.1399], ["W", 0.697, 0.6364, 0.0737], ["S", 0.3642, 0.3025, 0.0045], ["S", 0.3641, 0.3058, 0.1408], ["W", 0.8644, 0.9695, 0.0757], ["S", 0.5315, 0.6386, 0.0051], ["S", 0.5305, 0.6344, 0.1427], ["W", 0.698, 0.1377, 0.0767], ["S", 0.3655, 0.8029, 0.0059], ["S", 0.363, 0.8017, 0.1433], ["W", 0.8656, 0.4688, 0.0747], ["S", 0.5318, 0.1351, 0.0068], ["S", 0.5291, 0.1371, 0.1435], ["W", 0.029, 0.8, 0.0721], ["S", 0.6995, 0.469, 0.0061], ["S", 0.6973, 0.4696, 0.1423], ["W", 0.0311, 0.3031, 0.0757], ["S", 0.6975, 0.9724, 0.0093], ["S", 0.6972, 0.9688, 0.1448], ["O", 0.0199, 0.0065, 0.8861], ["O", 0.6519, 0.3111, 0.435], ["O", 0.7367, 0.9278, 0.6956], ["Lu", 0.9719, 0.5985, 0.3692], ["O", 0.4201, 0.9419, 0.2713], ["Hf", 0.0311, 0.6807, 0.7932], ["O", 0.4518, 0.4027, 0.5083], ["O", 0.524, 0.9205, 0.6179], ["Lu", 0.5267, 0.757, 0.6778], ["O", 0.5643, 0.6828, 0.5922], ["Lu", 0.4228, 0.7574, 0.5513], ["Lu", 0.6075, 0.51, 0.6203], ["O", 0.171, 0.4885, 0.427], ["O", 0.5994, 0.0738, 0.8143], ["O", 0.8204, 0.5023, 0.7959], ["Lu", 0.9865, 0.2725, 0.5545], ["O", 0.07, 0.5259, 0.7578], ["Lu", 0.9021, 0.8782, 0.3411], ["O", 0.8025, 0.6259, 0.335], ["O", 0.9167, 0.3837, 0.3603], ["O", 0.1402, 0.1853, 0.7097], ["O", 0.1447, 0.3304, 0.2944], ["O", 0.5911, 0.2652, 0.5863], ["O", 0.052, 0.6911, 0.2784], ["Lu", 0.8241, 0.7325, 0.7123], ["O", 0.913, 0.421, 0.5644], ["O", 0.7871, 0.2571, 0.6946], ["Lu", 0.7483, 0.4128, 0.5147], ["O", 0.6014, 0.9516, 0.397], ["Hf", 0.2443, 0.3932, 0.6762], ["O", 0.928, 0.5819, 0.4627], ["O", 0.8973, 0.9601, 0.5151], ["Hf", 0.7771, 0.9775, 0.4503], ["O", 0.303, 0.7845, 0.4859], ["Hf", 0.2793, 0.612, 0.7735], ["O", 0.6255, 0.8703, 0.5106], ["O", 0.6791, 0.1444, 0.3027], ["Lu", 0.6042, 0.6368, 0.4845], ["O", 0.3254, 0.1427, 0.2348], ["O", 0.7431, 0.5991, 0.5376], ["O", 0.6995, 0.7932, 0.2952], ["O", 0.7037, 0.2826, 0.8784], ["O", 0.0308, 0.7271, 0.7085], ["O", 0.1278, 0.6743, 0.6096], ["Lu", 0.2402, 0.9226, 0.4484], ["O", 0.3852, 0.3515, 0.6383], ["O", 0.5222, 0.3382, 0.7642], ["Lu", 0.2525, 0.2136, 0.3118], ["O", 0.303, 0.436, 0.7611], ["Lu", 0.3558, 0.1847, 0.7055], ["O", 0.2673, 0.0504, 0.7778], ["Lu", 0.9151, 0.1491, 0.6959], ["O", 0.7023, 0.7462, 0.7935], ["Hf", 0.6078, 0.5828, 0.3265], ["O", 0.3922, 0.5972, 0.8457], ["O", 0.0957, 0.0004, 0.2944], ["O", 0.2127, 0.7654, 0.3742], ["Lu", 0.6758, 0.2784, 0.7679], ["Lu", 0.4519, 0.2886, 0.4201], ["Lu", 0.3435, 0.6936, 0.4074], ["O", 0.6516, 0.5575, 0.8781], ["O", 0.1947, 0.4898, 0.545], ["O", 0.7034, 0.889, 0.8856], ["Lu", 0.3972, 0.9586, 0.7804], ["Lu", 0.0425, 0.2935, 0.381], ["Lu", 0.5109, 0.17, 0.2792], ["Lu", 0.0829, 0.0617, 0.7952], ["O", 0.7868, 0.5356, 0.6643], ["O", 0.434, 0.6602, 0.3252], ["Hf", 0.2721, 0.4117, 0.4839], ["Lu", 0.8323, 0.7909, 0.8683], ["Lu", 0.1007, 0.851, 0.6225], ["O", 0.3626, 0.122, 0.4814], ["Lu", 0.9212, 0.7807, 0.4839], ["Lu", 0.7643, 0.9043, 0.5891], ["O", 0.2327, 0.7588, 0.815], ["O", 0.5455, 0.5212, 0.4052], ["O", 0.1094, 0.8452, 0.5269], ["O", 0.808, 0.1168, 0.604], ["O", 0.305, 0.6019, 0.6834], ["O", 0.8943, 0.0623, 0.3722], ["O", 0.5889, 0.6042, 0.7011], ["O", 0.3665, 0.1069, 0.3548], ["Lu", 0.9718, 0.5092, 0.6635], ["O", 0.7625, 0.7915, 0.4243], ["Lu", 0.221, 0.8949, 0.3044], ["O", 0.2755, 0.0514, 0.6297], ["Hf", 0.6297, 0.1331, 0.6339], ["O", 0.5084, 0.1072, 0.7057], ["O", 0.1658, 0.2393, 0.5357], ["Lu", 0.5276, 0.5266, 0.7931], ["O", 0.0538, 0.3443, 0.6483], ["Hf", 0.7779, 0.4865, 0.8805], ["Lu", 0.0952, 0.6109, 0.523], ["Lu", 0.7328, 0.2049, 0.391], ["O", 0.4137, 0.6226, 0.4791], ["O", 0.2427, 0.2864, 0.4041], ["O", 0.4635, 0.8058, 0.7588], ["O", 0.9687, 0.8378, 0.7918], ["O", 0.0393, 0.8521, 0.4045], ["O", 0.9519, 0.6705, 0.8826], ["Lu", 0.6899, 0.9386, 0.7935], ["Lu", 0.5941, 0.918, 0.3063], ["O", 0.9055, 0.8514, 0.6342], ["O", 0.9046, 0.096, 0.785], ["Lu", 0.3351, 0.1991, 0.5601], ["O", 0.4965, 0.3744, 0.3024], ["O", 0.8709, 0.199, 0.4641], ["H", 0.3541, 0.602, 0.3005], ["H", 0.0917, 0.3326, 0.2615], ["H", 0.972, 0.6683, 0.2542], ["H", 0.2327, 0.0709, 0.223], ["H", 0.0026, 0.0699, 0.9088], ["H", 0.6599, 0.1816, 0.8673], ["H", 0.7167, 0.96, 0.9134], ["H", 0.4421, 0.6747, 0.8723]]}, "definitions": "The barrier for holes is the channel's valence edge less the insulator's, and that for electrons is the insulator's conduction edge less the channel's. By our own rule, the glass's valence edge passes over one filled level for every 20 anions, which in oxides usually puts it 0.2 to 0.7 eV under the highest, and with nitrogen can put it further. Its conduction edge passes over up to as many empty levels that are spread over fewer than ten atoms.", "run_times": ["r²SCAN and HSE06 on the channel in our DFT code, 2 runs (3 to 12 atoms): 22 to 28 s each on 16 vCPUs (AMD EPYC, Intel Xeon).", "melt, quench and vibrations of the glass with PET-MAD, 6 runs (104 atoms): 2,492 to 2,646 s each on 4 vCPUs (AMD EPYC).", "r²SCAN relaxation of the glass in our DFT code, 6 runs (104 atoms): 141 to 782 s each on 16 vCPUs (AMD EPYC, Intel Xeon).", "levels of the glass in our DFT code, once with HSE06 and twice with dielectric-dependent PBE0, 6 runs (104 atoms): 577 to 1,160 s each on 16 vCPUs (AMD EPYC, Intel Xeon).", "melt and quench of the film with PET-MAD, 16 runs (116 atoms): 1,221 to 2,185 s each on 4 vCPUs (AMD EPYC, Intel Xeon).", "relaxation of the sheet on the film with PET-MAD and D3, 16 runs (152 atoms): 418 to 865 s each on 4 vCPUs (AMD EPYC).", "r²SCAN+rVV10 relaxation of the stack in our DFT code, 15 runs (152 atoms): 86 to 176 s each on 16 vCPUs (AMD EPYC).", "r²SCAN+rVV10 relaxation of the stack in our DFT code, with no result as it stopped with an error, 2 runs: 186 to 272 s each on 16 vCPUs (AMD EPYC)."]}